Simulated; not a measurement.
{"material": "amorphous SiO₂/largely crystalline HfO₂ with an oxide layer of 75% Lu and 25% Ti", "family": "dipole layers between amorphous silica and largely crystalline hafnia", "design": {"dopant": "Lu", "codopant": "Ti", "share": 25}, "added_cations_1e14_per_cm2": {"Lu": 5.44, "Ti": 1.81}, "method": "Learned potentials made this structure. NEP89 quenched the two films, and PET-MAD relaxed them, and then, with every mass set to 25 u, melted the middle of the stack at 5000 K, held it at 3200 K for 4.5 ps, cooled it to 1400 K in 9 ps and then to 100 K, and relaxed it. r²SCAN at 500 eV (PAW, Γ point, dipole correction) then relaxed it for up to 12 steps, towards 0.12 eV/Å. Atoms tagged 0 stayed where the potentials put them, and those tagged 2 moved as one body. The undoped stacks' and crystalline oxides' values were calculated beforehand in the DFT code, with the same PAW files. A threshold shift is the vacuum step of a blank, which is the same stack with a layer of HfO₂, less this stack's.", "check_against_measurements": "This method missed its check: for six elements, differences between mean shifts were 0.32 V off, where 0.25 was allowed and predicting no change gives 0.44. That supports a large change's direction, and not its size. The other quantities are unchecked. No measured shift was compared for Lu. Measured with Ti alone, in other stacks: about +0.25 V for 1 nm of its oxide (Maeng et al., Applied Physics Letters 96, 082905, 2010).", "limits": "There is no silicon channel, gate metal or fixed charge, and the layer was put at the interface by hand. The potentials have no explicit long-range electrostatics. PET-MAD's energies favour large dipoles more than r²SCAN's do, so it probably exaggerates differences between layers. The slab's free faces can set its gap. The melt's height is fixed by an assumed volume for each oxide, which the added thickness mostly repeats.", "note": "This is one small glass. Its step scatters from glass to glass by 0.6 to 1.2 V, depending on the layer, so only the mean of many is a prediction. A state's shares are as the DFT code divides it among the atoms, and another division would give other shares.", "zero_of_the_shifts": "The blank only adds HfO₂ to HfO₂, which should shift nothing, yet its vacuum step lies 0.26 ± 0.05 V from that of the stack with no layer, for an unknown cause. So the zero of these shifts is unsure by about that much, and those from the blank were mostly more negative than the measured ones. This layer's mean shift is negative from the blank and positive from the stack with no layer, so the calculation doesn't show which way it moves a threshold.", "threshold_shift_of_all_cells_V": {"mean": -0.221, "standard_error": 0.071, "cells": 128, "mean_from_the_stack_with_no_layer": 0.044}, "r2SCAN": {"vacuum_step_hafnia_less_silica_eV": 0.142, "slab_gap_eV": 3.503, "highest_filled_state_shares": {"Si": 0.0, "O": 0.92, "Hf": 0.03, "Lu": 0.05, "Ti": 0.0}, "lowest_empty_state_shares": {"Si": 0.0, "O": 0.22, "Hf": 0.05, "Lu": 0.0, "Ti": 0.73}, "threshold_shift_V": -1.538, "largest_force_left_eV_per_angstrom": 0.086, "dopants": {"Lu": {"effective_coordination_number": 5.23, "oxygen_bond_angstrom": 2.222, "share_of_its_oxygens_on_Si": 0.39, "share_of_its_oxygens_on_Hf": 0.65}, "Ti": {"effective_coordination_number": 3.94, "oxygen_bond_angstrom": 1.857, "share_of_its_oxygens_on_Si": 0.11, "share_of_its_oxygens_on_Hf": 0.78}}, "Si_O_Si_bridges": 43, "oxygens_on_one_Si": 10, "O_O_bonds": 0}, "structure_from_the_learned_potentials": {"cell_angstrom": [10.5, 10.5, 29.0], "elements": "Si O O Si O O O O O O O O O O Si O O O O Si O Si O Si O O O Si O O Si O Si Si O O O O O Si O O Si Si Si Si Si O O O O O O Si Si O O O Si Si Si Si O O O O O O Si Si O O O O Hf O O Hf Hf O O Hf O O O O O Hf Hf O O Hf Hf O O Hf O O O O O Hf O O O Hf Hf Hf O O Hf O O O Hf O O O O O O O O Hf O Hf Hf Hf Hf O O O O O O O O Hf Hf Hf Hf O O O O Lu O O O Lu Lu Lu Ti O O O O O O Lu O O O Ti Lu", "tags": "100111110011010010000000101011011001100100010100000110010011110011111001221221222221111112221121211121212221121212221122112211212111221212221111111111111111111111111", "positions_angstrom": [[5.468, 5.436, 9.918], [6.033, 1.217, 6.342], [3.886, 8.082, 8.658], [4.449, 5.226, 17.515], [1.138, 1.272, 11.943], [10.053, 6.921, 11.396], [10.24, 0.317, 9.886], [6.277, 4.091, 10.391], [4.447, 2.524, 8.068], [1.002, 2.716, 5.305], [6.306, 4.566, 13.958], [7.724, 2.141, 11.293], [8.086, 0.843, 8.028], [1.388, 7.878, 9.718], [3.244, 1.565, 8.598], [6.092, 9.52, 7.874], [0.306, 4.726, 12.621], [9.304, 9.105, 8.077], [6.905, 5.936, 6.07], [1.547, 9.244, 5.909], [5.449, 5.414, 8.321], [9.769, 4.477, 8.538], [0.288, 3.91, 7.438], [2.596, 6.413, 6.032], [6.699, 0.098, 12.735], [10.462, 9.365, 5.63], [7.84, 10.155, 10.281], [6.982, 0.121, 7.044], [3.603, 5.437, 13.461], [4.076, 5.504, 10.759], [2.14, 1.703, 5.92], [8.525, 4.746, 11.445], [3.593, 6.318, 12.13], [4.805, 9.402, 8.845], [7.857, 9.764, 5.976], [8.707, 3.404, 9.21], [2.083, 6.882, 11.993], [8.753, 5.523, 7.848], [1.642, 5.239, 5.434], [2.626, 1.932, 11.753], [5.622, 3.816, 6.169], [9.032, 7.354, 6.013], [8.516, 5.862, 6.284], [7.735, 0.555, 11.654], [4.952, 2.414, 6.518], [0.12, 0.152, 11.48], [9.152, 8.893, 6.441], [4.192, 6.049, 6.012], [2.104, 0.169, 5.368], [2.278, 7.878, 5.327], [9.487, 4.816, 5.422], [2.893, 1.855, 10.128], [3.795, 1.227, 12.649], [5.515, 5.344, 6.685], [2.284, 7.912, 8.409], [5.367, 9.25, 10.376], [2.138, 6.531, 7.587], [2.01, 1.713, 7.556], [8.902, 10.354, 9.056], [0.956, 7.74, 11.25], [10.124, 5.287, 11.333], [7.791, 3.538, 10.526], [3.814, 0.082, 8.436], [1.738, 9.137, 7.512], [0.127, 4.957, 9.83], [9.225, 0.206, 12.374], [6.321, 6.723, 10.445], [2.619, 3.446, 12.26], [5.867, 8.041, 11.343], [0.465, 4.179, 5.847], [3.65, 2.209, 5.57], [4.58, 7.602, 12.239], [7.247, 10.134, 23.628], [1.999, 3.123, 23.646], [7.183, 8.346, 19.5], [2.0, 10.128, 23.634], [4.443, 6.62, 23.695], [2.244, 8.525, 19.528], [5.872, 3.124, 22.154], [9.687, 3.127, 23.692], [7.247, 3.131, 23.622], [0.627, 10.129, 22.162], [9.688, 6.631, 23.686], [1.026, 0.836, 17.665], [1.415, 6.464, 15.272], [6.462, 9.182, 17.808], [6.042, 6.726, 20.054], [7.322, 1.652, 19.527], [7.068, 4.9, 19.52], [1.999, 6.631, 23.644], [4.443, 3.118, 23.69], [0.629, 3.13, 22.171], [1.59, 4.721, 19.203], [1.13, 8.323, 17.823], [10.012, 4.878, 21.876], [4.678, 10.315, 18.292], [2.035, 8.376, 21.682], [0.84, 10.024, 19.958], [6.225, 10.182, 20.053], [0.741, 9.205, 11.854], [7.284, 8.378, 21.677], [3.117, 2.3, 16.708], [10.01, 8.38, 21.87], [4.016, 6.302, 16.396], [2.038, 4.881, 21.689], [8.542, 8.379, 23.259], [3.291, 1.371, 23.267], [9.852, 6.064, 15.752], [5.422, 2.025, 14.897], [7.285, 4.886, 21.673], [1.9, 1.281, 19.502], [4.442, 10.121, 23.692], [8.699, 0.667, 18.331], [9.688, 10.129, 23.685], [8.538, 1.378, 23.256], [7.282, 1.379, 21.67], [3.94, 0.431, 16.452], [6.16, 1.353, 17.92], [10.011, 1.382, 21.872], [4.756, 1.372, 21.871], [8.353, 3.362, 18.915], [9.154, 8.749, 19.18], [4.761, 4.875, 21.88], [3.291, 8.37, 23.268], [6.068, 3.178, 20.084], [10.167, 9.832, 17.696], [8.539, 4.878, 23.259], [7.423, 0.371, 16.607], [5.873, 10.124, 22.16], [0.909, 3.03, 20.077], [8.131, 2.159, 16.062], [3.62, 8.48, 17.974], [2.035, 1.383, 21.682], [4.759, 8.372, 21.877], [0.988, 6.698, 19.949], [7.249, 6.63, 23.638], [8.478, 6.37, 19.456], [0.63, 6.629, 22.168], [5.878, 6.625, 22.165], [3.294, 4.872, 23.272], [1.675, 4.648, 14.105], [0.164, 4.155, 15.302], [3.359, 10.151, 19.859], [8.789, 7.005, 14.274], [3.378, 8.736, 15.045], [9.742, 3.246, 17.096], [9.178, 9.983, 15.92], [0.082, 5.341, 17.927], [3.437, 5.308, 18.782], [4.732, 0.055, 14.387], [8.177, 9.191, 14.001], [4.482, 3.301, 13.521], [9.961, 7.019, 18.672], [7.076, 8.024, 12.423], [8.404, 4.824, 16.331], [4.469, 3.756, 16.785], [6.574, 9.77, 15.15], [2.722, 3.106, 14.858], [1.67, 3.361, 17.664], [6.61, 3.655, 15.933], [6.055, 5.222, 17.81], [9.44, 7.55, 16.994], [3.614, 1.747, 18.649], [2.817, 7.686, 16.256], [7.495, 5.968, 13.04]]}, "structure_after_r2SCAN": {"cell_angstrom": [10.5, 10.5, 29.0], "elements": "Si O O Si O O O O O O O O O O Si O O O O Si O Si O Si O O O Si O O Si O Si Si O O O O O Si O O Si Si Si Si Si O O O O O O Si Si O O O Si Si Si Si O O O O O O Si Si O O O O Hf O O Hf Hf O O Hf O O O O O Hf Hf O O Hf Hf O O Hf O O O O O Hf O O O Hf Hf Hf O O Hf O O O Hf O O O O O O O O Hf O Hf Hf Hf Hf O O O O O O O O Hf Hf Hf Hf O O O O Lu O O O Lu Lu Lu Ti O O O O O O Lu O O O Ti Lu", "tags": "100111110011010010000000101011011001100100010100000110010011110011111001221221222221111112221121211121212221121212221122112211212111221212221111111111111111111111111", "positions_angstrom": [[5.473, 5.497, 9.915], [6.033, 1.217, 6.342], [3.886, 8.082, 8.658], [4.524, 5.499, 17.293], [1.138, 1.321, 11.952], [10.027, 6.956, 11.316], [10.248, 0.363, 9.869], [6.263, 4.143, 10.397], [4.447, 2.524, 8.068], [1.002, 2.716, 5.305], [6.354, 4.651, 13.836], [7.706, 2.165, 11.23], [8.086, 0.843, 8.028], [1.39, 7.91, 9.713], [3.244, 1.565, 8.598], [6.092, 9.52, 7.874], [0.27, 4.792, 12.595], [9.304, 9.105, 8.077], [6.905, 5.936, 6.07], [1.547, 9.244, 5.909], [5.449, 5.414, 8.321], [9.769, 4.477, 8.538], [0.288, 3.91, 7.438], [2.596, 6.413, 6.032], [6.636, 0.143, 12.635], [10.462, 9.365, 5.63], [7.864, 10.143, 10.267], [6.982, 0.121, 7.044], [3.662, 5.511, 13.4], [4.063, 5.595, 10.708], [2.14, 1.703, 5.92], [8.525, 4.782, 11.382], [3.595, 6.401, 12.087], [4.805, 9.402, 8.845], [7.857, 9.764, 5.976], [8.692, 3.411, 9.181], [2.059, 6.92, 11.989], [8.753, 5.523, 7.848], [1.642, 5.239, 5.434], [2.609, 2.019, 11.718], [5.622, 3.816, 6.169], [9.032, 7.354, 6.013], [8.516, 5.862, 6.284], [7.717, 0.587, 11.608], [4.952, 2.414, 6.518], [0.119, 0.209, 11.47], [9.152, 8.893, 6.441], [4.192, 6.049, 6.012], [2.104, 0.169, 5.368], [2.278, 7.878, 5.327], [9.487, 4.816, 5.422], [2.845, 1.871, 10.098], [3.813, 1.34, 12.571], [5.515, 5.344, 6.685], [2.284, 7.912, 8.409], [5.376, 9.31, 10.362], [2.138, 6.531, 7.587], [2.01, 1.713, 7.556], [8.919, 10.364, 9.05], [0.932, 7.778, 11.238], [10.116, 5.321, 11.288], [7.776, 3.576, 10.5], [3.814, 0.082, 8.436], [1.738, 9.137, 7.512], [0.147, 4.958, 9.804], [9.21, 0.276, 12.342], [6.328, 6.794, 10.401], [2.601, 3.552, 12.146], [5.881, 8.1, 11.33], [0.465, 4.179, 5.847], [3.65, 2.209, 5.57], [4.553, 7.698, 12.17], [7.287, 10.405, 23.423], [2.039, 3.394, 23.44], [7.256, 8.581, 19.325], [2.039, 10.398, 23.428], [4.482, 6.89, 23.489], [2.29, 8.766, 19.332], [5.911, 3.394, 21.949], [9.726, 3.397, 23.486], [7.286, 3.401, 23.416], [0.666, 10.399, 21.956], [9.728, 6.901, 23.48], [1.053, 1.175, 17.462], [1.502, 6.575, 15.155], [6.52, 9.408, 17.654], [6.085, 6.98, 19.845], [7.345, 1.908, 19.335], [7.119, 5.154, 19.327], [2.039, 6.901, 23.439], [4.482, 3.388, 23.484], [0.668, 3.4, 21.965], [1.667, 4.98, 19.021], [1.184, 8.583, 17.601], [10.052, 5.148, 21.671], [4.731, 10.529, 18.138], [2.075, 8.646, 21.476], [0.879, 10.305, 19.718], [6.267, 10.453, 19.854], [0.709, 9.246, 11.836], [7.323, 8.648, 21.471], [3.217, 2.503, 16.554], [10.05, 8.65, 21.665], [4.155, 6.608, 16.183], [2.078, 5.151, 21.483], [8.581, 8.649, 23.053], [3.331, 1.641, 23.062], [9.953, 6.186, 15.668], [5.486, 2.147, 14.796], [7.325, 5.156, 21.467], [1.972, 1.554, 19.322], [4.482, 10.391, 23.487], [8.766, 0.931, 18.165], [9.728, 10.399, 23.479], [8.578, 1.649, 23.05], [7.322, 1.649, 21.465], [3.974, 0.598, 16.315], [6.22, 1.606, 17.702], [10.05, 1.652, 21.666], [4.795, 1.642, 21.665], [8.38, 3.606, 18.713], [9.221, 8.991, 18.985], [4.8, 5.145, 21.674], [3.331, 8.64, 23.062], [6.104, 3.441, 19.876], [10.257, 10.12, 17.561], [8.578, 5.148, 23.054], [7.486, 0.565, 16.444], [5.913, 10.394, 21.954], [0.944, 3.291, 19.874], [8.233, 2.316, 15.867], [3.673, 8.695, 17.817], [2.075, 1.653, 21.477], [4.799, 8.642, 21.671], [1.044, 6.972, 19.749], [7.288, 6.9, 23.432], [8.52, 6.627, 19.283], [0.669, 6.899, 21.962], [5.917, 6.895, 21.959], [3.334, 5.142, 23.067], [1.719, 4.742, 14.013], [0.277, 4.254, 15.246], [3.39, 10.391, 19.684], [8.912, 7.146, 14.175], [3.337, 8.945, 14.873], [9.835, 3.338, 16.986], [9.25, 10.152, 15.788], [0.133, 5.546, 17.776], [3.497, 5.611, 18.546], [4.791, 0.17, 14.28], [8.26, 9.253, 13.972], [4.541, 3.403, 13.408], [10.006, 7.261, 18.492], [7.082, 8.07, 12.406], [8.48, 4.955, 16.128], [4.5, 4.035, 16.548], [6.638, 9.892, 15.051], [2.766, 3.186, 14.702], [1.829, 3.611, 17.527], [6.687, 3.799, 15.829], [6.127, 5.448, 17.603], [9.474, 7.713, 16.822], [3.713, 1.968, 18.493], [2.848, 7.891, 16.111], [7.597, 6.042, 13.026]]}, "run_times": ["melt and quench of 2 cells with the learned potential PET-MAD, 64 runs (165 atoms): 2,186 to 5,502 s each on 4 vCPUs (AMD EPYC, Intel Xeon).", "r²SCAN relaxation, 128 runs (165 atoms): 105 to 862 s each on 16 vCPUs (AMD EPYC, Intel Xeon).", "HSE06 single point, 4 runs (165 atoms): 472 to 562 s each on 16 vCPUs (AMD EPYC)."]}